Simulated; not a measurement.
{"formula": "SrSn2Br6·5H2O", "space_group": "C2/c", "property": "Bader charges", "method": {"name": "r²SCAN+rVV10, with Bader's analysis of the density", "program": "our DFT code", "known_error": "In our tests on over 100 crystals, our DFT code's and VASP's mean charges of an element differed by 0.01 e in the median, and by about 0.3 e at most, in perchlorates, where our DFT code's match a calculation with all the electrons."}, "notes": ["A Bader charge is not an oxidation state: in a salt it's usually smaller, and in an alloy it also counts how the atoms share the space.", "Our own script averages the atoms' charges, and gives any maximum of the density on a bond between two like atoms of a non-metal or metalloid to those atoms.", "The values leave out spin–orbit coupling.", "The remaining notes are on the crystal's structure and ground state.", "The gap in r²SCAN+rVV10 is typically 20 to 30% too narrow, by our tests."], "caution": "The crystal's structure or ground state is in some doubt; see the notes after the results.", "structure": {"cell": {"a": 14.972, "b": 12.216, "c": 9.267, "beta": 111.25}, "sites": [["Sr", "4e", 0, 0.017, 0.25], ["Sn", "8f", 0.1306, 0.39, 0.9599], ["O", "4e", 0, 0.2215, 0.25], ["O", "8f", 0.0709, 0.0877, 0.5512], ["O", "8f", 0.1766, 0.0807, 0.3184], ["H", "8f", 0.0515, 0.1642, 0.5468], ["H", "8f", 0.0543, 0.2702, 0.2678], ["H", "8f", 0.1405, 0.0926, 0.5851], ["H", "8f", 0.1943, 0.1566, 0.3126], ["H", "8f", 0.2183, 0.0395, 0.2793], ["Br", "8f", 0.0634, 0.3647, 0.5905], ["Br", "8f", 0.1409, 0.1656, 0.953], ["Br", "8f", 0.1924, 0.3673, 0.2866]], "relaxed_in": "r²SCAN+rVV10", "starting_structure": "a calculated one from the Materials Project"}, "values": {"mean_charges_e": {"Sr": 1.7, "Sn": 1.19, "O": -1.23, "H": 0.6, "Br": -0.65}, "mean_basin_volumes_Å3": {"Sr": 17.1, "Sn": 24.8, "O": 17.3, "H": 2.4, "Br": 36.2}}, "ground_state": {"method": "r²SCAN+rVV10", "program": "our DFT code", "energy_above_hull_meV_per_atom": 8, "magnetic_order": "none"}, "notes_on_the_results": {"notes": ["The remaining notes are on the crystal's structure and ground state.", "Started from a learned potential's guess instead, DFT relaxes the crystal into another form, with space group C2/c and 16.40 Å³ per atom, which is 8 meV per atom lower.", "The crystal lies 8 meV per atom above another structure of this formula, one from the Materials Project in space group C2/c too but with its atoms arranged differently."]}, "run_times": {"this_property": ["Our DFT code, r²SCAN+rVV10 single point with Bader charges (48 atoms, 48 k-points): 38 s on 16 vCPUs (AMD EPYC)."]}}